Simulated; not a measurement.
{"formula": "Sc2NiPt2", "space_group": "Immm", "property": "optical response and colour of a metal", "method": {"name": "r²SCAN", "program": "dft", "known_error": "In our tests on 21 metals, its reflectance near 633 nm missed the measured one by 4 percentage points in the median, but by 19 to 28 in copper, TiN and AuAl₂, and in an earlier test by 38 in VN."}, "notes": ["The spectrum is that of independent particles, without local fields or spin–orbit coupling. The free electrons' damping isn't calculated, but taken as 0.1 eV. The transitions between bands are smeared by 0.1 eV, and their lifetimes, which would smooth peaks and dips, are left out.", "A reflectance is a flat surface's at normal incidence, and the colour is that of its mirror reflection in daylight. They and ε are means over polarisations. The film is free-standing and has that mean ε, and the sunlight is AM1.5G. The sphere is far smaller than the wavelength, and a value for a range is a mean over photon energy.", "These are the figures of the magnetic order that is given, and can change much with that order. The plasma energy and colour can be far off if the moments are false.", "The lowest plasmon is taken as the first energy at which ε₁ rises through zero with an ε₂ under 2, or under 5 if that zero is sharp. The strongest peak of energy loss can lie far higher. Over 8 eV ε₁ often grazes zero, so the plasmon can be many eV wide, and another zero could have counted. Its energy hasn't been tested against measurement."], "caution": "The crystal's structure or ground state is in some doubt; see the notes after the results.", "structure": {"cell": {"a": 4.14, "b": 5.482, "c": 7.632}, "sites": [["Sc", "4i", 0, 0, 0.301], ["Ni", "2b", 0, 0.5, 0.5], ["Pt", "4g", 0, 0.2605, 0]], "relaxed_in": "r²SCAN", "starting_structure": "a calculated one from the Alexandria database"}, "values": {"unscreened_plasma_energy_of_free_electrons_eV": 3.82, "least_unscreened_plasma_energy_over_polarisations_eV": 3.04, "polarisation_of_plasmon_and_onset": "along a", "lowest_plasmon_eV": 11.1, "interband_onset_eV": null, "reflectance_percent": {"450 nm": 48, "550 nm": 54, "633 nm": 57, "650 nm": 58}, "permittivity_at_633_nm": {"ε1": -1.2, "ε2": 22}, "interband_ε2": {"0.5 eV": 52, "0.75 eV": 29, "1 eV": 24, "1.25 eV": 31, "1.5 eV": 28, "2 eV": 21, "3 eV": 13, "5 eV": 8.5}, "plasmonic_quality_−ε1/ε2_at_633_nm": 0.05, "colour_CIELAB": {"L*": 78, "a*": 2, "b*": 6, "C*": 6}, "sunlight_absorbed_by_an_opaque_piece_percent": 43, "daylight_through_a_10_nm_film_percent": 24, "width_of_hyperbolic_range_eV": 0.0, "absorption_of_a_small_sphere_in_water_um2_per_um3": {"400 to 700 nm": 16, "700 to 1350 nm": 4.6}, "mean_interband_ε2_from_800_to_2500_nm": 30}, "ground_state": {"method": "r²SCAN", "program": "dft", "energy_above_hull_meV_per_atom": 105, "magnetic_order": "ferromagnetic", "kind_of_order_is_decided_in_this_method": false}, "notes_on_the_results": {"notes": ["The free electrons' plasma energy is 3.82 eV (4.7 along a, 3.0 along b and 3.5 along c). The plasmon is given for light polarised along a, where the crystal conducts best. That polarisation's ε₁ first rises through zero at 1.09 eV, but with an ε₂ of 31 that is too damped to count as a plasmon. The lowest zero that is sharp, or has little loss, is the plasmon at 11.10 eV.", "Up to 8 eV, the mean ε₂ of the transitions between bands has a local peak of 31 at 1.3 eV. For light polarised along a, the ε₂ of the transitions between bands is already over 1 at 0.3 eV, the lowest energy that is looked at, so no onset is given. A clear window, in which it stays under 1 just above the plasmon, is looked for only where the plasmon lies under 5 eV.", "At 633 nm, by axis, ε is −8.7 + 16i along a, 4.0 + 36i along b and 1.0 + 15i along c. Depending on the polarisation, it reflects 63% along a, 61% along b and 48% along c, a contrast of 15 points.", "The absorption of a small sphere of it in water has no strong, clear peak between 0.5 and 5 eV, but rises to 62 μm² per μm³ by 5 eV. The sphere's plasmon needs ε₁ near −3.5 and a small ε₂.", "From 1.24 eV to 4.44 eV, ε₁ is negative for one polarisation and positive for another, and that is the widest of several such stretches. But to count as hyperbolic it has to be larger in size than ε₂ in both, and no such range is 0.05 eV wide. Within that stretch it comes nearest at 1.54 eV, where ε is −14 + 29i along a, 15 + 31i along b and 2.5 + 22i along c.", "The remaining notes are on the crystal's structure and ground state.", "The magnetic order is undecided, since the lowest states are too close to rank with confidence. DFT often gives a metal weak moments that the real one lacks, so this one's may not be real."]}, "run_times": {"this_property": ["r²SCAN single point with independent-particle optics (5 atoms, 1,152 k-points, 576-point k-mesh for the optics, 91 bands, k·p interpolation between the k-points, spin-polarised): 1.8 min on 4 vCPUs (AMD EPYC)."]}}